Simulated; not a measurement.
{"formula": "CoPd3Zn4", "space_group": "P4/mmm", "property": "Bader charges", "method": {"name": "r²SCAN, with Bader's analysis of the density", "program": "our DFT code", "known_error": "In our tests on over 100 crystals, our DFT code's and VASP's mean charges of an element differed by 0.01 e in the median, and by about 0.3 e at most, in perchlorates, where our DFT code's match a calculation with all the electrons."}, "notes": ["Sites are numbered by element in the order of the structure's list, and are given only where an element's atoms differ by 0.05 e or more.", "A Bader charge is not an oxidation state: in a salt it's usually smaller, and in an alloy it also counts how the atoms share the space.", "Our own script averages the atoms' charges, and gives any maximum of the density on a bond between two like atoms of a non-metal or metalloid to those atoms.", "Electrons between the atoms, as in an electride, count as an atom's unless the density has a maximum there.", "The remaining notes are on the crystal's structure and ground state.", "r²SCAN puts the magnetic metals Cr, Fe and Co too low in energy beside many of their compounds, so one that has been made can seem unstable, most of all where that element is among its competing phases.", "r²SCAN can give a metal moments that are too large, or that the real one lacks, and can choose the wrong order."], "structure": {"cell": {"a": 2.879, "c": 13.052}, "sites": [["Co", "1a", 0, 0, 0], ["Pd", "1b", 0, 0, 0.5], ["Pd", "2g", 0, 0, 0.244], ["Zn", "2h", 0.5, 0.5, 0.1168], ["Zn", "2h", 0.5, 0.5, 0.3718]], "relaxed_in": "r²SCAN", "starting_structure": "a calculated one from the Alexandria database"}, "values": {"mean_charges_e": {"Co": -0.03, "Pd": -0.48, "Zn": 0.36}, "charges_of_unlike_sites_e": {"Zn1": 0.26, "Zn2": 0.47}, "mean_basin_volumes_Å3": {"Co": 12.8, "Pd": 16.5, "Zn": 11.5}}, "ground_state": {"method": "r²SCAN", "program": "our DFT code", "energy_above_hull_meV_per_atom": 43, "magnetic_order": "antiferromagnetic"}, "run_times": {"this_property": ["Our DFT code, r²SCAN single point with Bader charges (16 atoms, 576 k-points, spin-polarised): 49 s on 16 vCPUs (AMD EPYC)."]}}